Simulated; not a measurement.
{"molecule": "Rh(SiH3)(CO)2", "what": "How dicarbonyl(silyl)rhodium ionises, takes up an electron and breaks into ions, in the gas", "formula": "C2H3O2RhSi", "ligands": {"SiH3": "silyl", "CO": "carbonyl"}, "about": "Each species is calculated as one molecule in vacuum, in its lowest form found. Molecules are chosen to fill series, and some have never been made.", "series": ["The ions of M(SiH3)(CO)2, in the gas", "The ions of Rh(CO)2X, in the gas", "The ions of Rh(SiH3)(CO)ₙ, in the gas", "Ions by the loss of SiH3 from M(SiH3)(CO)2, in the gas", "Ions by the loss of X from Rh(CO)2X, in the gas", "Ions by the loss of SiH3 from Rh(SiH3)(CO)ₙ, in the gas", "Ions by the loss of CO from M(SiH3)(CO)2, in the gas", "Ions by the loss of CO from Rh(CO)2X, in the gas", "Ions by the loss of CO from Rh(SiH3)(CO)ₙ, in the gas"], "method": {"program": "PySCF 2.15.1, with density fitting. Our own code converges most of its orbitals, by direct minimisation, moves the atoms, and does some of its sums in a faster order.", "structures": "Relaxed in ωB97X-D3(BJ) and def2-TZVP (def2-SVP on C and H past 12 atoms), with core potentials beyond Kr, and with diffuse s and p functions for an anion. Differences of its forces gave the harmonic vibrations. Hirshfeld's charges and spins rest on spherical, spin-restricted Hartree–Fock atoms in their ground configurations, with fractional fillings.", "search": "A neutral's shapes, conformers and spins were searched with the learned potential OrbMol-v2, and then with DFT. Each ion was relaxed in its likely spins, first in def2-SVP, from the neutral's structure, from forms that the potential proposed and, with up to 8 atoms, from stretched and bent ones. It's the lowest form that any start reached, even if its bonds changed. Other isomers weren't searched for, and may lie lower. For Rh(SiH3)(CO)⁺, a low form with other bonds that the search had passed over was then tried in ωB97M-V. Whatever its spin, such a further form is given only if, with the shared terms, it's over 0.05 eV below the first in ωB97M-V, and below it in another functional too.", "energies": "Differences of single points on those structures, with all electrons and scalar relativity (X2C), in x2c-TZVPPall with diffuse s, p and d functions (on H, x2c-TZVPall with a diffuse s). Each electronic state is the lowest found in ωB97X-D3(BJ), and the other methods start from it. Open shells are unrestricted, and so is a singlet where that was found to lower it. The main method is ωB97M-V, whose VV10 term is added after convergence, and B2GP-PLYP is a double hybrid. Each species has the spin that is lowest in ωB97M-V, unless all three other functionals put another lower. PBE0, and r²SCAN more so, tend to spread a hole or an extra electron too widely, which makes such ions too stable. An anion counts only if it holds its electron, in ωB97M-V and at its own structure, since the energy of one that doesn't depends on the basis.", "CCSD(T)": "On BHandHLYP's determinant of the same state, in x2c-QZVPPall with diffuse s to f functions (on H, x2c-TZVPPall with diffuse s and p). The empty orbitals are cut to the natural ones with fillings over about 10⁻⁴, and MP2 adds the rest. The valence is correlated, with the outer core of groups 1 to 12 and the filled d shell of groups 13 and 14. It isn't extrapolated to a complete basis.", "shared_terms": "Every method's value includes the same spin–orbit shift, from two-component X2C with Boettger's screening, in a split-valence basis, with 30% exact and 70% non-collinear Slater exchange, whose spin part is scaled where a transition metal's spin would otherwise change. In tests that scaling itself lowered a state by up to 0.14 eV (2% of an ionisation energy), and which states had it isn't recorded. The shift can also miss much of a degenerate level's lowering, which matters most in small radicals of heavy metals. Adiabatic values and thresholds are for 0 K, with the same unscaled zero-point energies. Vertical ones have none. An affinity is positive where the anion lies below the neutral.", "neutrals_whose_search_was_refined_in_PBE0-D3(BJ)_in_dft": ["Rh(CO)2", "SiH3", "CO"]}, "checks_against_measurements": ["On 24 measured vertical ionisation energies of transition metals' compounds (d⁰ and d¹⁰ halides and oxides, metallocenes and two carbonyls), ωB97M-V is off by a mean of 0.22 eV (2.3%), which passes the limit of 5% that was set beforehand, as do its trends. It had no case like this one, so this counts as unchecked.", "On 23 measured adiabatic ionisation energies of transition metals' compounds (small oxides, carbonyls, Cp compounds and three monofluorides), ωB97M-V is off by a mean of 0.22 eV (2.9%), which passes the limit of 5% that was set beforehand, as do its trends. It had no case like this one, so this counts as unchecked.", "On 36 measured adiabatic electron affinities of transition metals' compounds (mostly oxides and carbonyls, with only two halides), ωB97M-V is off by a mean of 0.20 eV (9.8%), which passes the limit of 12% that was set beforehand, as do its trends. It had no case like this one, so this counts as unchecked.", "On 14 measured vertical detachment energies (two thirds of them of metal halides' closed-shell anions), ωB97M-V is off by a mean of 0.13 eV (2.7%), but that is too few to judge. It gave no value for 1 more. Its mean signed error is -2.0%, and its largest is 0.22 eV. Its differences between related molecules are 17% off, and 5 of the 5 that are clearly not zero have the right sign. The other methods' mean errors are PBE0-D3(BJ) 11.1% on 14, r²SCAN-D4 15.0% on 14, B2GP-PLYP-D3(BJ) 5.4% on 14, CCSD(T) 1.2% on 14.", "On 16 measured thresholds of dissociative ionisation (of halomethanes, three hydrides and three carbonyls), ωB97M-V is off by a mean of 0.25 eV (2.1%), which passes the limit of 3% that was set beforehand, as do its trends. It had no case like this one, so this counts as unchecked.", "Vertical affinities and the other thresholds have no check of their own."], "check_of_the_search": "120 of these molecules, of up to 25 atoms, were drawn at random and calculated again from other starts, with twice the search. Of 63 main-group ones, 59 kept their ionisation energies and adiabatic affinity within 0.05 eV (about 0.5% of an ionisation energy), and in 1 a value changed by over 0.2 eV or only one search found the ion. Of 57 with a transition metal, 54 kept their ionisation energies and adiabatic affinity within 0.05 eV (about 0.5% of an ionisation energy), and in none a value changed by over 0.2 eV or only one search found the ion.", "check_in_a_second_code": "Psi4 1.11 repeated ωB97M-V's single points for 56 small molecules drawn at random, from its own first guess and with no search for the electronic state. Of 99 adiabatic ionisation energies and affinities, 88 agree within 0.02 eV (about 0.2% of an ionisation energy, or 1% of an affinity), and 9 differ by over 0.1 eV. In 8 of those Psi4's total energies are the higher, as they would be if it stopped in a higher state. The median difference is 0.3 meV. ", "doubts": ["Some of these results are doubtful; see the notes after them."], "ionisation": {"vertical_ionisation_energy": {"eV": {"ωB97M-V": 8.04, "PBE0-D3(BJ)": 8.12, "r²SCAN-D4": 8.24, "B2GP-PLYP-D3(BJ)": 8.35, "CCSD(T)": 8.23}, "agreement": "They agree on its sign, and span 0.31 eV (4% of ωB97M-V's).", "of_which_eV": {"spin–orbit": -0.02}}, "adiabatic_ionisation_energy": {"eV": {"ωB97M-V": 7.72, "PBE0-D3(BJ)": 7.88, "r²SCAN-D4": 8.04, "B2GP-PLYP-D3(BJ)": 8.1, "CCSD(T)": 7.97}, "agreement": "They agree on its sign, and span 0.38 eV (5% of ωB97M-V's).", "of_which_eV": {"zero-point": 0.0, "spin–orbit": -0.02}}, "the_ion's_relaxation_from_the_neutral's_structure_in_ωB97M-V_eV": -0.31, "the_orbital_that_is_emptied_in_ωB97M-V": {"percent_on": {"Rh 4d": 78, "Rh 5s": 12, "Si 3p": 6}, "rms_radius_Å": 1.3, "without_that_electron_it_is_a": "doublet"}}, "attachment": {"vertical_electron_affinity": {"eV": {"ωB97M-V": 1.21, "PBE0-D3(BJ)": 1.35, "r²SCAN-D4": 1.44, "B2GP-PLYP-D3(BJ)": 1.29, "CCSD(T)": 1.25}, "agreement": "They agree on its sign, and span 0.23 eV (19% of ωB97M-V's).", "of_which_eV": {"spin–orbit": 0.0}}, "adiabatic_electron_affinity": {"eV": {"ωB97M-V": 1.5, "PBE0-D3(BJ)": 1.67, "r²SCAN-D4": 1.81, "B2GP-PLYP-D3(BJ)": 1.6, "CCSD(T)": 1.57}, "agreement": "They agree on its sign, and span 0.31 eV (21% of ωB97M-V's).", "of_which_eV": {"zero-point": 0.05, "spin–orbit": 0.0}}, "anion's_vertical_detachment_energy": {"eV": {"ωB97M-V": 1.79, "PBE0-D3(BJ)": 1.9, "r²SCAN-D4": 1.97, "B2GP-PLYP-D3(BJ)": 1.82, "CCSD(T)": 1.76}, "agreement": "They agree on its sign, and span 0.21 eV (12% of ωB97M-V's).", "of_which_eV": {"spin–orbit": 0.0}}, "the_ion's_relaxation_from_the_neutral's_structure_in_ωB97M-V_eV": -0.24, "the_extra_electron's_orbital_in_the_relaxed_anion_in_ωB97M-V": {"percent_on": {"C 2p": 33, "Rh 4d": 16, "O 2p": 14, "Rh 5s": 12, "Si 3p": 12, "Si 3s": 5, "beyond the free atoms' filled and partly filled shells": 6}, "rms_radius_Å": 2.3, "without_that_electron_it_is_a": "singlet"}}, "breaking": {"a_threshold_is": "The least energy that an electron has to bring, for two parts at rest in their lowest forms. An ion can appear later than that, since no barrier or rate of breaking is calculated, and attachment happens only at the molecule's resonances, which aren't calculated either. A negative threshold means that the step gives out energy. To break a bond into neutrals or an ion pair, an electron usually has to excite the molecule first, which can take several eV more than the energy given. Only the breaks that are listed were calculated, and another, such as one within a ligand or the loss of H2 or HX, may need less.", "breaks": [{"parts": [{"species": "Rh(CO)2", "name": "dicarbonylrhodium", "spins": {"Rh(CO)2": "doublet", "Rh(CO)2⁺": "singlet", "Rh(CO)2⁻": "singlet"}, "in_ωB97M-V_eV": {"adiabatic ionisation energy": 7.66, "adiabatic electron affinity": 1.82}}, {"species": "SiH3", "name": "silyl radical", "spins": {"SiH3": "doublet", "SiH3⁺": "singlet", "SiH3⁻": "singlet"}, "in_ωB97M-V_eV": {"adiabatic ionisation energy": 7.97, "adiabatic electron affinity": 1.45}}], "thresholds": [{"bond dissociation energy at 0 K": "Rh(SiH3)(CO)2 → Rh(CO)2 + SiH3", "eV": {"ωB97M-V": 2.92, "PBE0-D3(BJ)": 2.78, "r²SCAN-D4": 2.77, "B2GP-PLYP-D3(BJ)": 3.04, "CCSD(T)": 3.01}, "agreement": "They agree on its sign, and span 0.27 eV (9% of ωB97M-V's).", "of_which_eV": {"zero-point": -0.14, "spin–orbit": 0.0}}, {"dissociative ionisation": "e⁻ + Rh(SiH3)(CO)2 → Rh(CO)2⁺ + SiH3 + 2 e⁻", "eV": {"ωB97M-V": 10.57, "PBE0-D3(BJ)": 10.64, "r²SCAN-D4": 10.78, "B2GP-PLYP-D3(BJ)": 11.02, "CCSD(T)": 10.79}, "agreement": "They agree on its sign, and span 0.45 eV (4% of ωB97M-V's).", "of_which_eV": {"zero-point": -0.09, "spin–orbit": 0.0}, "dissociation_energy_of_Rh(SiH3)(CO)2⁺_into_these_in_ωB97M-V_eV": 2.85}, {"dissociative ionisation": "e⁻ + Rh(SiH3)(CO)2 → Rh(CO)2 + SiH3⁺ + 2 e⁻", "eV": {"ωB97M-V": 10.89, "PBE0-D3(BJ)": 11.01, "r²SCAN-D4": 11.11, "B2GP-PLYP-D3(BJ)": 11.05, "CCSD(T)": 11.1}, "agreement": "They agree on its sign, and span 0.22 eV (2% of ωB97M-V's).", "of_which_eV": {"zero-point": -0.11, "spin–orbit": 0.0}, "dissociation_energy_of_Rh(SiH3)(CO)2⁺_into_these_in_ωB97M-V_eV": 3.17}, {"dissociative attachment": "e⁻ + Rh(SiH3)(CO)2 → Rh(CO)2⁻ + SiH3", "eV": {"ωB97M-V": 1.1, "PBE0-D3(BJ)": 0.77, "r²SCAN-D4": 0.55, "B2GP-PLYP-D3(BJ)": 0.51, "CCSD(T)": 0.78}, "agreement": "They agree on its sign, and span 0.59 eV (54% of ωB97M-V's).", "of_which_eV": {"zero-point": -0.14, "spin–orbit": 0.0}, "dissociation_energy_of_Rh(SiH3)(CO)2⁻_into_these_in_ωB97M-V_eV": 2.6}, {"dissociative attachment": "e⁻ + Rh(SiH3)(CO)2 → Rh(CO)2 + SiH3⁻", "eV": {"ωB97M-V": 1.47, "PBE0-D3(BJ)": 1.47, "r²SCAN-D4": 1.5, "B2GP-PLYP-D3(BJ)": 1.79, "CCSD(T)": 1.63}, "agreement": "They agree on its sign, and span 0.32 eV (22% of ωB97M-V's).", "of_which_eV": {"zero-point": -0.19, "spin–orbit": 0.0}, "dissociation_energy_of_Rh(SiH3)(CO)2⁻_into_these_in_ωB97M-V_eV": 2.97}, {"ion pair": "e⁻ + Rh(SiH3)(CO)2 → Rh(CO)2⁻ + SiH3⁺ + e⁻", "eV": {"ωB97M-V": 9.07, "PBE0-D3(BJ)": 8.99, "r²SCAN-D4": 8.89, "B2GP-PLYP-D3(BJ)": 8.53, "CCSD(T)": 8.87}, "agreement": "They agree on its sign, and span 0.54 eV (6% of ωB97M-V's).", "of_which_eV": {"zero-point": -0.11, "spin–orbit": 0.0}}]}, {"parts": [{"species": "Rh(SiH3)(CO)", "name": "carbonyl(silyl)rhodium", "spins": {"Rh(SiH3)(CO)": "singlet", "Rh(SiH3)(CO)⁺": "doublet", "Rh(SiH3)(CO)⁻": "doublet"}, "in_ωB97M-V_eV": {"adiabatic ionisation energy": 7.61, "adiabatic electron affinity": 1.46}}, {"species": "CO", "name": "carbon monoxide", "spins": {"CO": "singlet", "CO⁺": "doublet"}, "in_ωB97M-V_eV": {"adiabatic ionisation energy": 14.21}, "notes": ["No form of CO⁻ was found that holds its electron and lies less than 1 eV above CO, in ωB97X-D3(BJ) and without zero-point energy."]}], "thresholds": [{"bond dissociation energy at 0 K": "Rh(SiH3)(CO)2 → Rh(SiH3)(CO) + CO", "eV": {"ωB97M-V": 1.45, "PBE0-D3(BJ)": 1.63, "r²SCAN-D4": 1.72, "B2GP-PLYP-D3(BJ)": 1.59, "CCSD(T)": 1.5}, "agreement": "They agree on its sign, and span 0.27 eV (19% of ωB97M-V's).", "of_which_eV": {"zero-point": -0.09, "spin–orbit": 0.0}}, {"dissociative ionisation": "e⁻ + Rh(SiH3)(CO)2 → Rh(SiH3)(CO)⁺ + CO + 2 e⁻", "eV": {"ωB97M-V": 9.06, "PBE0-D3(BJ)": 9.41, "r²SCAN-D4": 9.63, "B2GP-PLYP-D3(BJ)": 9.61, "CCSD(T)": 9.4}, "agreement": "They agree on its sign, and span 0.57 eV (6% of ωB97M-V's).", "of_which_eV": {"zero-point": -0.1, "spin–orbit": -0.02}, "dissociation_energy_of_Rh(SiH3)(CO)2⁺_into_these_in_ωB97M-V_eV": 1.34}, {"dissociative ionisation": "e⁻ + Rh(SiH3)(CO)2 → Rh(SiH3)(CO) + CO⁺ + 2 e⁻", "eV": {"ωB97M-V": 15.66, "PBE0-D3(BJ)": 15.61, "r²SCAN-D4": 15.55, "B2GP-PLYP-D3(BJ)": 15.61, "CCSD(T)": 15.5}, "agreement": "They agree on its sign, and span 0.16 eV (1% of ωB97M-V's).", "of_which_eV": {"zero-point": -0.08, "spin–orbit": 0.0}, "dissociation_energy_of_Rh(SiH3)(CO)2⁺_into_these_in_ωB97M-V_eV": 7.94}, {"dissociative attachment": "e⁻ + Rh(SiH3)(CO)2 → Rh(SiH3)(CO)⁻ + CO", "eV": {"ωB97M-V": -0.01, "PBE0-D3(BJ)": 0.26, "r²SCAN-D4": 0.44, "B2GP-PLYP-D3(BJ)": 0.32, "CCSD(T)": 0.12}, "agreement": "They leave its sign open, as one is within 0.05 eV of zero, and span 0.45 eV.", "of_which_eV": {"zero-point": -0.16, "spin–orbit": -0.08}, "dissociation_energy_of_Rh(SiH3)(CO)2⁻_into_these_in_ωB97M-V_eV": 1.49}, {"ion pair": "e⁻ + Rh(SiH3)(CO)2 → Rh(SiH3)(CO)⁻ + CO⁺ + e⁻", "eV": {"ωB97M-V": 14.21, "PBE0-D3(BJ)": 14.24, "r²SCAN-D4": 14.28, "B2GP-PLYP-D3(BJ)": 14.35, "CCSD(T)": 14.12}, "agreement": "They agree on its sign, and span 0.23 eV (2% of ωB97M-V's).", "of_which_eV": {"zero-point": -0.16, "spin–orbit": -0.08}}]}], "notes": ["In ωB97M-V the lowest dissociative ionisation here is e⁻ + Rh(SiH3)(CO)2 → Rh(SiH3)(CO)⁺ + CO + 2 e⁻, at 9.06 eV. It's the lowest in the other methods too.", "In ωB97M-V the lowest dissociative attachment here is e⁻ + Rh(SiH3)(CO)2 → Rh(SiH3)(CO)⁻ + CO, at -0.01 eV. It's the lowest in the other methods too."]}, "structures": [{"species": "Rh(SiH3)(CO)2", "spin": "singlet", "spins_relaxed": ["singlet", "triplet"], "starts_relaxed": {"by the learned potential": 22, "by DFT": 3}, "in_ωB97X-D3(BJ)": {"parts": [{"part": "Rh", "count": 1, "Hirshfeld_charge_e": 0.1}, {"part": "SiH3", "count": 1, "distances_Å": {"Rh–Si": 2.289}, "Hirshfeld_charge_e": -0.09}, {"part": "CO", "count": 2, "distances_Å": {"Rh–C": 1.918}, "Hirshfeld_charge_e": 0.0}], "angles_degrees": {"C–Rh–C": [167], "C–Rh–Si": [82, 85]}, "zero_point_energy_eV": 1.13, "atoms_Å": "Rh 0.000 0.000 0.000; Si -0.098 1.580 -1.653; H -1.257 1.338 -2.556; H 1.127 1.536 -2.499; H -0.226 2.974 -1.150; C 0.107 -1.195 -1.497; O 0.159 -1.847 -2.422; C -0.159 1.492 1.190; O -0.259 2.405 1.854"}}, {"species": "Rh(SiH3)(CO)2⁺", "spin": "doublet", "⟨S²⟩_in_ωB97M-V": 0.75, "spins_relaxed": ["doublet", "quartet"], "starts_relaxed": {"by the learned potential": 21, "by DFT": 4}, "in_ωB97X-D3(BJ)": {"parts": [{"part": "Rh", "count": 1, "Hirshfeld_charge_e": 0.45, "Hirshfeld_spin": 0.96}, {"part": "SiH3", "count": 1, "distances_Å": {"Rh–Si": 2.356}, "Hirshfeld_charge_e": 0.2, "Hirshfeld_spin": 0.01}, {"part": "CO", "count": 2, "distances_Å": {"Rh–C": 1.996}, "Hirshfeld_charge_e": 0.18, "Hirshfeld_spin": 0.01}], "angles_degrees": {"C–Rh–C": [173], "C–Rh–Si": [86, 87]}, "zero_point_energy_eV": 1.133, "atoms_Å": "Rh 0.000 0.000 0.000; Si -0.351 1.610 -1.684; H -1.250 1.002 -2.684; H 1.025 1.818 -2.184; H -0.931 2.818 -1.067; C -0.024 -1.353 -1.468; O -0.044 -2.090 -2.310; C -0.024 1.505 1.304; O -0.043 2.366 2.019"}}, {"species": "Rh(SiH3)(CO)2⁻", "spin": "doublet", "⟨S²⟩_in_ωB97M-V": 0.76, "starts_relaxed": {"by the learned potential": 16, "by DFT": 3}, "in_ωB97X-D3(BJ)": {"parts": [{"part": "Rh", "count": 1, "Hirshfeld_charge_e": -0.13, "Hirshfeld_spin": 0.4}, {"part": "SiH3", "count": 1, "distances_Å": {"Rh–Si": 2.291}, "Hirshfeld_charge_e": -0.36, "Hirshfeld_spin": 0.1}, {"part": "CO", "count": 2, "distances_Å": {"Rh–C": 1.891}, "Hirshfeld_charge_e": -0.26, "Hirshfeld_spin": 0.25}], "angles_degrees": {"C–Rh–C": [168], "C–Rh–Si": [89, 90]}, "zero_point_energy_eV": 1.081, "atoms_Å": "Rh 0.000 0.000 0.000; Si -0.439 1.465 -1.706; H -1.365 0.990 -2.799; H 0.780 1.884 -2.497; H -1.047 2.799 -1.351; C -0.113 -1.434 -1.226; O -0.270 -2.201 -2.078; C -0.289 1.368 1.269; O -0.552 2.287 1.920"}}], "notes_on_the_results": {"doubts": ["The methods disagree on the spin of Rh(CO)2⁺: the triplet is lower in ωB97M-V, by up to 0.08 eV. The relaxed Rh(CO)2⁺ is taken as the singlet in every method."]}, "run_times": ["search over shapes, conformers and spins, with the learned potential OrbMol-v2, 2 runs (7 to 9 atoms): 19 to 42 s each on 4 vCPUs (AMD EPYC).", "ωB97X-D3(BJ) relaxations of a neutral species, with its vibrations, and its single points in four functionals and with spin–orbit coupling, and its ions at that structure, its Hartree–Fock orbitals and its dipole in small fields, in PySCF (9 atoms): 764 s on 8 vCPUs (AMD EPYC).", "CCSD(T) in a quadruple-zeta basis, in PySCF, 18 runs (5 to 9 atoms): 125 to 5,576 s each on 16 vCPUs (AMD EPYC, Intel Xeon).", "search over the ions' shapes, conformers and spins, with the learned potential OrbMol-v2, 4 runs (4 to 9 atoms): 14 to 38 s each on 4 vCPUs (AMD EPYC).", "ωB97X-D3(BJ) relaxations of a cation, with its vibrations, and its single points in four functionals and with spin–orbit coupling, in PySCF (9 atoms): 775 s on 8 vCPUs (AMD EPYC).", "ωB97X-D3(BJ) relaxations of an anion, with its vibrations, and its single points in four functionals and with spin–orbit coupling, in PySCF (9 atoms): 956 s on 8 vCPUs (AMD EPYC).", "ωB97X-D3(BJ) relaxations of a neutral species, with its vibrations, and its single points in four functionals and with spin–orbit coupling, and its ions at that structure, its Hartree–Fock orbitals and its dipole in small fields, in PySCF, 4 runs (2 to 7 atoms): 21 to 1,090 s each on 4 vCPUs (AMD EPYC, Intel Xeon).", "ωB97X-D3(BJ) relaxations of a cation, with its vibrations, and its single points in four functionals and with spin–orbit coupling, in PySCF, 5 runs (2 to 7 atoms): 26 to 832 s each on 4 vCPUs (AMD EPYC).", "ωB97X-D3(BJ) relaxations of an anion, with its vibrations, and its single points in four functionals and with spin–orbit coupling, in PySCF, 3 runs (4 to 7 atoms): 55 to 1,226 s each on 4 vCPUs (AMD EPYC).", "CCSD(T) in a quadruple-zeta basis, in PySCF, 5 runs (2 to 4 atoms): 7 to 25 s each on 4 vCPUs (AMD EPYC).", "ωB97X-D3(BJ) relaxations of an anion, in PySCF (2 atoms): 14 s on 4 vCPUs (AMD EPYC)."]}